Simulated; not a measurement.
{"formula": "CuTe", "space_group": "Pmmn", "property": "vacancy", "of": {"defect": "Cu vacancy", "charge": 0}, "method": {"name": "r²SCAN+rVV10 supercell, relaxed in a fixed cell", "program": "dft", "known_error": "In 25 pure metals the vacancy's energy was 0.3 eV from the measured one on average and up to 1.1 eV off; no alloy or metallic compound was checked, and of magnetic compounds only two oxides, whose O vacancies were 0.3 and 0.9 eV too high."}, "notes": ["It is in a supercell of 48 atoms that repeats every 10.6 Å.", "In the compound the chemical potential of Cu is at most its element's, and wherever it is lower, the vacancy costs less by as much.", "The values leave out spin–orbit coupling."], "structure": {"origin_choice": 2, "cell": {"a": 3.239, "b": 3.97, "c": 7.064}, "sites": [["Cu", "2a", 0.25, 0.25, 0.0349], ["Te", "2b", 0.25, 0.75, 0.2694]], "relaxed_in": "r²SCAN+rVV10", "starting_structure": "a measured one from the Crystallography Open Database"}, "values": {"formation_energy_with_its_atom_put_in_its_element_eV": 0.39, "the_same_with_no_atom_moved_eV": 0.54, "element_as": "fcc Cu (space group Fm-3m)", "change_of_net_moment_muB": 0.0}, "ground_state": {"method": "r²SCAN+rVV10", "program": "dft", "energy_above_hull_meV_per_atom": 0, "magnetic_order": "none"}, "notes_on_the_results": {"notes": ["Relaxing moves the nearest atoms: 4 Te by 0.08 Å inwards; 4 Cu by 0.08 Å inwards.", "A learned potential (PET-OMat) gave DFT its first guess, and found no other low minimum by pushing the atoms around this vacancy."]}, "run_times": {"this_property": ["The learned potential PET-OMat, relaxations of a supercell with a vacancy (47 atoms, 1 defect position): 42 s on 16 vCPUs (AMD EPYC).", "r²SCAN+rVV10 relaxation in a fixed cell, 2 runs (16 k-points): 33 s (48 atoms, 4 steps) and 39 s (47 atoms, 5 steps) on 16 vCPUs (AMD EPYC).", "r²SCAN+rVV10 single point, 4 runs (47 atoms): from 19 s (16 k-points) to 1.8 min (128 k-points) on 16 vCPUs (AMD EPYC), summing to 3.8 min.", "r²SCAN+rVV10 single point, 2 runs (4 atoms): 6 s (192 k-points) and 15 s (1,536 k-points) on 4 vCPUs (AMD EPYC).", "Together these used 93 vCPU-minutes.", "Its runs, timed or not, include those on the perfect crystal, but not any shared ones behind its element's energy."]}}